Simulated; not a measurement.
{"formula": "Hf6PdCu", "space_group": "I4/mmm", "property": "plasma frequency and Fermi velocity", "method": {"name": "r²SCAN", "program": "The DFT code and BoltzTraP2 26.3.1", "known_error": "In our tests on 28 metals, its plasma frequencies missed the measured ones by 13% in the median and were mostly too high, most of all in the magnets Fe and FeSn, at 1.7 and 2.6 times the measured."}, "notes": ["BoltzTraP2 interpolated the bands from 2208 irreducible k-points. The sums over the Fermi surface are at 300 K, without spin–orbit coupling. The plasma frequency is Drude's, unscreened. All electrons are taken to have one mean free path λ, which isn't calculated. Correlations that make electrons heavier are left out."], "values": {"plasma_frequency_eV": 3.05, "rms_fermi_velocity_1e5_m_per_s": 3.07, "resistivity_times_mean_free_path_1e-16_ohm_m2": 18.3, "lowest_plasma_frequency_eV": 2.85, "highest_plasma_frequency_eV": 3.15, "resistivity_times_mean_free_path_along_best_axis_1e-16_ohm_m2": 16.7, "resistivity_times_mean_free_path_along_worst_axis_1e-16_ohm_m2": 22.4}, "structure": {"cell": {"a": 4.471, "c": 15.804}, "sites": [["Hf", "4e", 0, 0, 0.251], ["Hf", "8g", 0, 0.5, 0.1127], ["Pd", "2a", 0, 0, 0], ["Cu", "2b", 0, 0, 0.5]], "relaxed_in": "r²SCAN", "starting_structure": "a calculated one from the Alexandria database"}, "ground_state": {"method": "r²SCAN", "program": "dft", "energy_above_hull_meV_per_atom": 42, "magnetic_order": "none"}, "notes_on_the_results": {"notes": ["The plasma frequency is 3.15 eV in the ab plane and 2.85 along c, with a root mean square of 3.05. On their own k-mesh, these sums have 0.74 states per eV and atom at the Fermi level.", "The resistivity times λ is 16.7 × 10⁻¹⁶ Ω m² in the ab plane and 22.4 along c, with a harmonic mean of 18.3."]}, "run_times": {"this_property": ["r²SCAN single point with band energies (8 atoms, 400 k-points, bands at 60 k-points): 22 s on 4 vCPUs (AMD EPYC).", "r²SCAN single point with band energies, 9 runs (8 atoms, 400 k-points): from 8 s (bands at 161 k-points) to 27 s (bands at 1,104 k-points) on 16 vCPUs, summing to 3.1 min.", "BoltzTraP2, band interpolation and Boltzmann transport, 5 runs (8 atoms, 8 bands): from 3 s (60 irreducible k-points) to 31 s (2,208 irreducible k-points) on 4 vCPUs (Intel Xeon), summing to 48 s.", "Together these used 55 vCPU-minutes."]}}